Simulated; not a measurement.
{"material": "amorphous SiO₂/largely crystalline HfO₂ with an oxide layer of 75% Dy and 25% Sr", "family": "dipole layers between amorphous silica and largely crystalline hafnia", "design": {"dopant": "Dy", "codopant": "Sr", "share": 25}, "added_cations_1e14_per_cm2": {"Dy": 5.44, "Sr": 1.81}, "method": "Learned potentials made this structure. NEP89 quenched the two films, and PET-MAD relaxed them, and then, with every mass set to 25 u, melted the middle of the stack at 5000 K, held it at 3200 K for 4.5 ps, cooled it to 1400 K in 9 ps and then to 100 K, and relaxed it. r²SCAN in our DFT code at 500 eV (PAW, Γ point, dipole correction) then relaxed it for up to 12 steps, towards 0.12 eV/Å. Atoms tagged 0 stayed where the potentials put them, and those tagged 2 moved as one body. The undoped stacks' and crystalline oxides' values were calculated beforehand in our DFT code, with the same PAW files. A threshold shift is the vacuum step of a blank, which is the same stack with a layer of HfO₂, less this stack's. The learned potential is poor for open 4f shells, so it melted Y in place of Dy, and only the DFT relaxation tells the two apart. There Dy is trivalent, with its 4f electrons held in the core, so their levels are left out of the gap.", "check_against_measurements": "This method missed its check: for six elements, differences between mean shifts were 0.32 V off, where 0.25 was allowed and predicting no change gives 0.44. That supports a large change's direction, and not its size. The other quantities are unchecked. Measured with Dy alone, in other stacks: about −0.25 V from a 1 nm cap, of which an unknown share reached the interface (Van Elshocht et al., Journal of Vacuum Science and Technology B 27, 209, 2009). Measured with Sr alone, in other stacks: the most negative of five caps of unknown dose (Kirsch et al., Applied Physics Letters, 2008), whose shifts were 0.25 to 0.6 V in size (Sivasubramani et al., VLSI Symposium 2007).", "limits": "There is no silicon channel, gate metal or fixed charge, and the layer was put at the interface by hand. The potentials have no explicit long-range electrostatics. PET-MAD's energies favour large dipoles more than r²SCAN's do, so it probably exaggerates differences between layers. The slab's free faces can set its gap. The melt's height is fixed by an assumed volume for each oxide, which the added thickness mostly repeats.", "note": "This is one small glass. Its step scatters from glass to glass by 0.6 to 1.2 V, depending on the layer, so only the mean of many is a prediction. A state's shares are as our DFT code divides it among the atoms, and another division would give other shares.", "caution": "Some of these results are doubtful; see the notes after them.", "zero_of_the_shifts": "The blank only adds HfO₂ to HfO₂, which should shift nothing, yet its vacuum step lies 0.26 ± 0.05 V from that of the stack with no layer, for an unknown cause. So the zero of these shifts is unsure by about that much, and those from the blank were mostly more negative than the measured ones.", "threshold_shift_of_all_cells_V": {"mean": -0.654, "standard_error": 0.077, "cells": 128, "mean_from_the_stack_with_no_layer": -0.39}, "r2SCAN": {"vacuum_step_hafnia_less_silica_eV": -1.473, "slab_gap_eV": 3.831, "highest_filled_state_shares": {"Si": 0.01, "O": 0.95, "Hf": 0.02, "Dy": 0.01, "Sr": 0.0}, "lowest_empty_state_shares": {"Si": 0.0, "O": 0.39, "Hf": 0.61, "Dy": 0.0, "Sr": 0.0}, "threshold_shift_V": 0.1, "largest_force_left_eV_per_angstrom": 0.07, "dopants": {"Dy": {"effective_coordination_number": 5.17, "oxygen_bond_angstrom": 2.262, "share_of_its_oxygens_on_Si": 0.45, "share_of_its_oxygens_on_Hf": 0.5}, "Sr": {"effective_coordination_number": 4.76, "oxygen_bond_angstrom": 2.584, "share_of_its_oxygens_on_Si": 0.1, "share_of_its_oxygens_on_Hf": 0.8}}, "Si_O_Si_bridges": 43, "oxygens_on_one_Si": 10, "O_O_bonds": 0}, "structure_from_the_learned_potentials": {"cell_angstrom": [10.5, 10.5, 29.0], "elements": "Si Si Si O Si O Si O O O O Si Si Si Si O O Si O Si Si O O Si O Si O O Si O O Si O Si O Si Si O Si Si Si O O O O O O O O Si O O O O Si O O O O O O O O O O O O O O O O O O Hf Hf O O O O O O O O O Hf O O O O O O O O Hf O O O Hf O Hf O O Hf O Hf Hf Hf O O O Hf O O Hf Hf O O Hf O O Hf Hf O O O Hf Hf O O Hf Hf O Hf O O O O Hf Hf O O Hf O O Dy Dy Dy O O O O O O O O O O Dy Dy Sr Dy Sr O", "tags": "1011110001110111010111011010011010000100011100000101010010010000010101112111121121112221222121112212112211222222221122221121211112112121121212211111111111111111111", "positions_angstrom": [[4.366, 5.697, 13.488], [4.583, 10.281, 6.158], [4.405, 6.841, 10.73], [0.626, 0.289, 10.919], [7.726, 0.178, 12.345], [7.795, 3.717, 10.207], [7.96, 3.932, 8.544], [3.571, 0.845, 5.4], [2.392, 4.998, 7.662], [4.168, 0.546, 13.214], [5.713, 6.696, 9.731], [8.992, 7.901, 12.054], [2.43, 1.911, 5.917], [2.55, 0.468, 13.152], [4.015, 2.659, 10.418], [3.284, 1.15, 10.143], [4.439, 0.126, 7.761], [1.528, 3.269, 11.884], [9.932, 1.533, 7.416], [6.904, 2.937, 11.329], [9.976, 1.36, 11.073], [4.335, 5.646, 11.855], [4.771, 2.489, 8.939], [0.981, 9.3, 11.363], [5.247, 3.044, 11.384], [3.667, 1.329, 8.563], [3.098, 6.61, 9.767], [2.744, 3.464, 5.489], [8.448, 7.494, 6.715], [8.687, 6.976, 13.341], [1.89, 0.184, 14.592], [3.612, 7.319, 6.445], [4.603, 4.153, 14.076], [7.721, 10.218, 5.976], [0.664, 5.128, 5.796], [2.115, 6.365, 8.494], [6.062, 6.389, 8.184], [9.169, 0.966, 12.462], [2.249, 4.91, 6.037], [8.604, 1.15, 8.27], [9.87, 1.815, 5.813], [2.734, 3.569, 10.802], [0.791, 8.513, 9.949], [9.134, 7.142, 10.605], [9.361, 3.34, 5.475], [0.924, 1.578, 5.348], [7.606, 2.42, 8.085], [9.434, 7.773, 7.993], [8.337, 8.736, 5.674], [10.186, 7.43, 9.389], [4.711, 6.505, 7.323], [7.255, 3.461, 12.811], [7.852, 10.403, 7.589], [6.82, 10.453, 13.665], [9.651, 4.77, 6.219], [9.295, 4.494, 7.791], [0.612, 6.164, 9.047], [6.132, 10.405, 5.631], [3.072, 6.178, 5.389], [4.55, 8.207, 11.54], [4.128, 8.732, 5.859], [7.008, 7.414, 7.409], [8.808, 6.131, 5.884], [6.715, 4.896, 8.173], [2.352, 7.602, 7.455], [10.485, 8.513, 12.404], [8.712, 0.802, 5.233], [1.258, 4.479, 12.872], [2.51, 1.845, 7.544], [9.004, 1.04, 9.814], [7.985, 9.167, 11.778], [0.125, 2.83, 11.114], [8.709, 1.771, 23.694], [3.433, 6.849, 19.651], [8.721, 0.083, 19.488], [0.792, 8.021, 16.026], [4.346, 5.486, 16.598], [8.679, 3.522, 21.739], [1.525, 5.201, 16.322], [9.938, 5.286, 20.082], [1.024, 8.757, 23.767], [4.231, 8.821, 20.064], [7.67, 1.893, 18.646], [2.314, 2.059, 19.392], [4.833, 5.259, 22.223], [8.712, 8.764, 23.703], [8.676, 0.01, 21.747], [5.626, 6.681, 13.89], [5.953, 3.513, 21.927], [3.463, 1.764, 23.705], [8.682, 7.021, 21.738], [4.708, 1.699, 20.193], [0.709, 7.016, 21.938], [3.744, 3.422, 19.588], [4.622, 7.349, 18.077], [7.493, 5.027, 19.172], [3.465, 8.754, 23.694], [7.423, 7.012, 23.32], [9.453, 9.991, 17.672], [10.089, 5.268, 22.225], [9.997, 3.712, 17.968], [1.953, 2.129, 16.433], [7.418, 3.517, 23.32], [3.43, 6.993, 21.745], [0.484, 8.695, 17.841], [5.727, 9.115, 18.438], [10.089, 8.762, 22.236], [3.424, 0.016, 21.749], [3.424, 3.504, 21.74], [3.463, 5.25, 23.7], [10.09, 1.765, 22.232], [1.022, 1.765, 23.762], [1.02, 5.265, 23.757], [7.42, 0.014, 23.328], [2.958, 0.391, 16.276], [7.085, 7.482, 18.378], [0.701, 3.515, 21.941], [2.174, 0.011, 23.337], [6.274, 8.76, 23.751], [0.702, 0.012, 21.954], [8.775, 3.426, 19.501], [8.589, 6.842, 19.594], [6.268, 5.264, 23.749], [2.343, 4.929, 19.242], [8.71, 5.272, 23.69], [0.694, 5.316, 18.14], [5.977, 5.66, 17.76], [3.957, 9.098, 15.554], [5.006, 3.363, 17.944], [2.172, 7.007, 23.33], [3.208, 0.356, 19.636], [4.463, 0.288, 18.042], [4.832, 1.764, 22.229], [9.779, 8.72, 19.981], [6.27, 1.77, 23.752], [9.783, 1.72, 20.149], [6.996, 9.722, 19.757], [4.841, 8.758, 22.227], [6.164, 1.636, 17.194], [5.948, 0.014, 21.943], [7.13, 5.911, 16.246], [2.173, 3.511, 23.328], [5.955, 7.009, 21.929], [4.74, 5.328, 20.041], [4.972, 8.92, 13.487], [3.391, 3.707, 15.975], [0.594, 5.957, 14.269], [9.776, 6.881, 17.965], [1.858, 7.261, 18.49], [7.076, 2.453, 15.672], [2.304, 9.595, 12.245], [3.006, 6.362, 14.156], [1.99, 1.926, 12.699], [9.533, 4.682, 14.84], [6.667, 10.115, 16.961], [6.915, 1.27, 11.414], [2.02, 10.023, 18.028], [7.537, 5.176, 14.245], [3.065, 7.234, 16.227], [8.169, 8.246, 16.164], [5.687, 2.071, 13.899], [10.054, 2.544, 15.826], [4.524, 1.669, 15.772]]}, "structure_after_r2SCAN": {"cell_angstrom": [10.5, 10.5, 29.0], "elements": "Si Si Si O Si O Si O O O O Si Si Si Si O O Si O Si Si O O Si O Si O O Si O O Si O Si O Si Si O Si Si Si O O O O O O O O Si O O O O Si O O O O O O O O O O O O O O O O O O Hf Hf O O O O O O O O O Hf O O O O O O O O Hf O O O Hf O Hf O O Hf O Hf Hf Hf O O O Hf O O Hf Hf O O Hf O O Hf Hf O O O Hf Hf O O Hf Hf O Hf O O O O Hf Hf O O Hf O O Dy Dy Dy O O O O O O O O O O Dy Dy Sr Dy Sr O", "tags": "1011110001110111010111011010011010000100011100000101010010010000010101112111121121112221222121112212112211222222221122221121211112112121121212211111111111111111111", "positions_angstrom": [[4.461, 5.875, 13.404], [4.583, 10.281, 6.158], [4.422, 6.922, 10.671], [0.666, 0.368, 10.827], [7.782, 0.277, 12.308], [7.841, 3.763, 10.186], [7.96, 3.932, 8.544], [3.571, 0.845, 5.4], [2.392, 4.998, 7.662], [4.196, 0.696, 13.086], [5.743, 6.746, 9.713], [9.032, 8.004, 12.029], [2.43, 1.911, 5.917], [2.578, 0.585, 13.042], [4.022, 2.69, 10.399], [3.284, 1.178, 10.149], [4.439, 0.126, 7.761], [1.542, 3.377, 11.789], [9.932, 1.533, 7.416], [6.924, 3.007, 11.284], [10.017, 1.432, 11.02], [4.409, 5.731, 11.787], [4.771, 2.489, 8.939], [1.023, 9.385, 11.286], [5.259, 3.091, 11.362], [3.667, 1.329, 8.563], [3.106, 6.633, 9.746], [2.744, 3.464, 5.489], [8.448, 7.494, 6.715], [8.739, 7.118, 13.343], [1.919, 0.311, 14.48], [3.612, 7.319, 6.445], [4.73, 4.348, 14.001], [7.721, 10.218, 5.976], [0.664, 5.128, 5.796], [2.115, 6.365, 8.494], [6.062, 6.389, 8.184], [9.229, 1.049, 12.424], [2.249, 4.91, 6.037], [8.604, 1.15, 8.27], [9.87, 1.815, 5.813], [2.758, 3.643, 10.712], [0.806, 8.563, 9.896], [9.158, 7.202, 10.608], [9.361, 3.34, 5.475], [0.924, 1.578, 5.348], [7.606, 2.42, 8.085], [9.434, 7.773, 7.993], [8.337, 8.736, 5.674], [10.202, 7.46, 9.379], [4.711, 6.505, 7.323], [7.3, 3.558, 12.736], [7.852, 10.403, 7.589], [6.888, 10.567, 13.635], [9.651, 4.77, 6.219], [9.295, 4.494, 7.791], [0.619, 6.18, 9.069], [6.132, 10.405, 5.631], [3.072, 6.178, 5.389], [4.537, 8.312, 11.433], [4.128, 8.732, 5.859], [7.008, 7.414, 7.409], [8.808, 6.131, 5.884], [6.715, 4.896, 8.173], [2.352, 7.602, 7.455], [10.524, 8.624, 12.343], [8.712, 0.802, 5.233], [1.298, 4.607, 12.755], [2.51, 1.845, 7.544], [9.002, 1.056, 9.812], [8.015, 9.259, 11.747], [0.146, 2.912, 11.023], [8.812, 2.126, 23.451], [3.5, 7.188, 19.415], [8.816, 0.417, 19.244], [0.855, 8.28, 15.83], [4.374, 5.77, 16.464], [8.782, 3.877, 21.496], [1.579, 5.469, 16.14], [10.032, 5.64, 19.848], [1.127, 9.112, 23.524], [4.348, 9.156, 19.846], [7.753, 2.215, 18.444], [2.415, 2.379, 19.132], [4.936, 5.614, 21.98], [8.816, 9.118, 23.46], [8.779, 0.366, 21.504], [5.7, 6.882, 13.778], [6.056, 3.868, 21.684], [3.566, 2.119, 23.463], [8.785, 7.376, 21.495], [4.802, 2.037, 19.954], [0.812, 7.371, 21.695], [3.823, 3.751, 19.365], [4.665, 7.687, 17.849], [7.57, 5.357, 19.009], [3.568, 9.11, 23.451], [7.526, 7.368, 23.077], [9.561, 10.365, 17.418], [10.192, 5.622, 21.982], [10.07, 4.034, 17.762], [2.021, 2.356, 16.217], [7.52, 3.872, 23.077], [3.533, 7.348, 21.503], [0.536, 9.007, 17.615], [5.824, 9.411, 18.224], [10.192, 9.117, 21.994], [3.526, 0.371, 21.506], [3.527, 3.859, 21.497], [3.566, 5.605, 23.457], [10.193, 2.12, 21.989], [1.125, 2.12, 23.519], [1.123, 5.62, 23.515], [7.524, 0.37, 23.085], [3.042, 0.648, 16.103], [7.135, 7.77, 18.143], [0.804, 3.87, 21.698], [2.277, 0.366, 23.094], [6.377, 9.115, 23.508], [0.805, 0.367, 21.711], [8.855, 3.755, 19.284], [8.647, 7.172, 19.358], [6.371, 5.619, 23.506], [2.425, 5.256, 19.02], [8.813, 5.626, 23.447], [0.754, 5.645, 17.953], [6.011, 5.945, 17.601], [4.057, 9.332, 15.37], [5.101, 3.676, 17.738], [2.276, 7.362, 23.087], [3.3, 0.676, 19.412], [4.56, 0.588, 17.838], [4.935, 2.119, 21.986], [9.9, 9.067, 19.727], [6.373, 2.125, 23.51], [9.88, 2.058, 19.913], [7.127, 9.98, 19.537], [4.944, 9.114, 21.984], [6.237, 1.935, 17.02], [6.051, 0.369, 21.7], [7.202, 6.117, 16.11], [2.276, 3.866, 23.085], [6.058, 7.364, 21.686], [4.829, 5.675, 19.794], [5.045, 9.085, 13.349], [3.443, 3.984, 15.808], [0.628, 6.103, 14.14], [9.818, 7.204, 17.732], [1.899, 7.57, 18.289], [7.133, 2.743, 15.492], [2.342, 9.694, 12.162], [3.078, 6.511, 14.033], [1.997, 2.04, 12.611], [9.601, 4.791, 14.703], [6.769, 10.428, 16.768], [6.943, 1.343, 11.382], [2.118, 10.293, 17.839], [7.598, 5.257, 14.183], [3.1, 7.508, 16.042], [8.214, 8.483, 15.873], [5.714, 2.227, 13.773], [10.105, 2.671, 15.727], [4.582, 1.941, 15.623]]}, "notes_on_the_results": {"known_limit": "Where our DFT code holds a lanthanide's 4f shell in the core, it uses pslibrary's PAW files with an added f projector. That projector was set by agreement with VASP, so a repeat in VASP isn't wholly independent. "}, "run_times": ["melt and quench of 2 cells with the learned potential PET-MAD, 64 runs (163 atoms): 3,008 to 5,317 s each on 4 vCPUs (AMD EPYC, Intel Xeon).", "r²SCAN relaxation in our DFT code, 128 runs (163 atoms): 132 to 800 s each on 16 vCPUs (AMD EPYC, Intel Xeon).", "HSE06 single point in our DFT code, 4 runs (163 atoms): 485 to 1,202 s each on 16 vCPUs (AMD EPYC, Intel Xeon)."]}